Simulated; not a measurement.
{"material": "Mg on 4H-SiC(000-1)", "family": "contacts to silicon carbide", "design": {"semiconductor": "4H-SiC", "face": "(000-1)", "contact": "Mg"}, "name": "Mg on 4H-SiC(000-1)", "semiconductor": "4H-SiC", "semiconductor_face": "(000-1)", "contact": "Mg", "contact_structure": "hcp", "contact_space_group": "P6_3/mmc", "spin": "none, so any magnetic order is left out", "terminating_element": null, "segregated_element": null, "method": "Periodic cells of alternating semiconductor and contact, each with two interfaces and its own orientation of the contact, which takes the strain. The learned potential PET-MAD chose each cell's endings and arrangement. Our DFT code then relaxed all but the semiconductor's middle in r²SCAN (PAW, 480 eV). A barrier joins r²SCAN's Fermi level to the bulk's HSE06 band edges through the electrostatic potential in that middle, with spin–orbit coupling in the valence edge. It is the named face's, and the interface energy is the mean of that face's and the opposite one's. The interface energy is against the bulk semiconductor and the strained contact, whose strain energy is the learned potential's, at the chemical potentials given, which are in the middle of any range that is left free, and against the pure element for any added atoms. That with no reservoir has each cell at the potentials that favour it least, of those that the two crystals allow. A relaxation has settled once its forces are under 0.12 eV/Å and the next step promises under 0.03 eV, or once they are under 0.35 eV/Å and two steps have gained under 0.03 eV.", "check_against_measurements": {"summary": "This method failed its comparison with measurements on such contacts. Against 8 published barriers of cleanly laid or reacted contacts on bare 6H-SiC, it was 0.39 eV off (root mean square), and 0.18 eV too high on average. Seven more, on oxygen-covered 3C-SiC, were 0.71 eV too low. Over all 15, the difference between two contacts was 0.51 eV off, which is worse than the 0.41 eV of predicting none, and had the right sign in only 12 of 23 pairs that differ by 0.2 eV or more. Most compounds, and interface energies, are unchecked. The calculated gaps are 0.11 to 0.14 eV under the measured ones in Hara's thesis (Kyoto University). So these values are this method's, and aren't known to be a real contact's.", "properties": {}}, "notes": ["on this polar face the barrier is rough, as the potential's slope in the semiconductor's middle is followed in a straight line to the face", "every interface is clean and at 0 K; the search lets the outer 3 to 4 Å of each crystal mix, which for a reactive metal can take up most or all of the contact, as that may be only 11 Å thick", "the search is short and can miss the lowest arrangement, and the barriers have no image lowering or band bending", "the k-mesh is shifted to leave out the zone's centre, so states at a band's very edge aren't sampled; a negative barrier means that the Fermi level lies in the band, and its size is rough", "VASP supplied the band edges' small steps from the k-mesh to the true extrema, and the spin–orbit shift", "the search could add or remove outer atoms, so the element that meets the contact needn't be the one that usually ends this face"], "electron_barrier_eV": 1.09, "hole_barrier_eV": 2.05, "hse06_band_gap_eV": 3.14, "interface_energy_J_per_m2": 1.09, "interface_energy_with_no_reservoir_J_per_m2": 1.09, "values_are": "means over the cells", "cells_without_a_result": 0, "barrier_standard_error_eV": 0.16, "barrier_standard_error_is": "from the 0.27 eV by which such a contact's cells usually scatter", "chemical_potentials_against_the_elements_eV": {"Si": -0.36, "C": -0.36, "Mg": 0.0}, "cells": [{"contact_face": "(10-10)", "contact_strains_percent": [3.4, -3.3], "area_angstrom2": 32.8, "formula": "C36Mg20Si36", "electron_barrier_eV": 0.99, "hole_barrier_eV": 2.14, "interface_energy_J_per_m2": 1.06, "rough_electron_barrier_at_the_opposite_face_eV": 0.93, "k_mesh": [6, 6, 1], "largest_force_eV_per_angstrom": 0.093, "relaxation_settled": true, "thickest_mixed_layer_angstrom": 0.0, "contact_atoms": 20, "contact_atoms_over_3.6_angstrom_from_the_semiconductors": 12, "structure_from_the_learned_potential": {"lattice_angstrom": [[6.152, 0.0, 0.0], [3.076, 5.327, 0.0], [-1.552, 0.844, 35.174]], "species": ["Mg", "Mg", "Mg", "Mg", "Mg", "Mg", "Si", "Si", "Si", "Si", "C", "C", "C", "C", "Si", "Si", "Si", "Si", "C", "C", "C", "C", "Si", "Si", "Si", "Si", "C", "C", "C", "C", "Si", "Si", "Si", "Si", "C", "C", "C", "C", "Si", "Si", "Si", "Si", "C", "C", "C", "C", "Si", "Si", "Si", "Si", "C", "C", "C", "C", "Si", "Si", "Si", "Si", "C", "C", "C", "C", "Si", "Si", "Si", "Si", "C", "C", "C", "C", "Si", "Si", "Si", "Si", "C", "C", "C", "C", "Mg", "Mg", "Mg", "Mg", "Mg", "Mg", "Mg", "Mg", "Mg", "Mg", "Mg", "Mg", "Mg", "Mg"], "cartesian_positions_angstrom": [[7.693, 2.673, -15.282], [6.155, 5.337, -15.282], [3.079, 3.556, -12.644], [4.617, 0.893, -12.644], [1.541, 0.893, -12.644], [6.155, 3.557, -12.644], [9.23, 5.332, -10.417], [4.616, 2.668, -10.416], [3.078, 0.004, -10.417], [1.54, 2.668, -10.417], [1.54, 0.892, -9.77], [6.154, 3.556, -9.77], [4.616, 0.892, -9.771], [3.078, 3.556, -9.77], [1.538, 0.891, -7.866], [6.152, 3.555, -7.866], [4.614, 0.89, -7.867], [3.077, 3.554, -7.867], [7.69, 4.442, -7.259], [3.076, 1.778, -7.259], [4.613, 4.442, -7.259], [6.151, 1.779, -7.259], [3.076, 1.778, -5.352], [4.614, 4.441, -5.352], [6.152, 1.777, -5.352], [7.69, 4.442, -5.352], [4.614, 0.89, -4.726], [6.152, 3.553, -4.726], [1.538, 0.889, -4.726], [3.076, 3.554, -4.726], [4.614, 0.888, -2.832], [6.152, 3.552, -2.832], [1.538, 0.888, -2.832], [3.076, 3.552, -2.832], [0.0, 0.0, -2.209], [7.69, 2.664, -2.209], [6.152, 5.327, -2.209], [4.614, 2.664, -2.209], [0.0, 0.0, -0.315], [7.69, 2.664, -0.315], [6.152, 5.327, -0.315], [4.614, 2.664, -0.315], [4.614, 0.888, 0.315], [6.152, 3.552, 0.315], [1.538, 0.888, 0.315], [3.076, 3.552, 0.315], [4.614, 0.888, 2.203], [6.152, 3.552, 2.203], [1.538, 0.888, 2.203], [3.076, 3.552, 2.203], [3.076, 1.776, 2.826], [4.614, 4.44, 2.826], [6.152, 1.776, 2.826], [7.69, 4.44, 2.826], [3.075, 1.774, 4.717], [4.612, 4.439, 4.717], [6.151, 1.774, 4.717], [7.689, 4.439, 4.717], [4.613, 0.887, 5.356], [6.151, 3.55, 5.354], [1.537, 0.887, 5.356], [3.075, 3.55, 5.354], [1.537, 0.886, 7.233], [6.151, 3.549, 7.232], [4.612, 0.885, 7.234], [3.075, 3.549, 7.232], [1.538, 2.662, 7.87], [3.075, -0.003, 7.87], [4.613, 2.662, 7.869], [-0.001, -0.003, 7.87], [6.152, 5.325, 9.749], [7.69, 2.661, 9.748], [4.616, 2.661, 9.748], [0.002, -0.002, 9.749], [4.614, 0.885, 10.437], [3.077, 3.549, 10.437], [1.539, 0.885, 10.438], [6.153, 3.549, 10.438], [7.691, 4.439, 12.038], [3.077, 1.776, 12.038], [6.153, 1.775, 12.038], [4.615, 4.439, 12.038], [1.545, 2.642, 14.619], [3.083, -0.022, 14.619], [0.007, -0.022, 14.62], [4.621, 2.642, 14.62], [7.694, 4.412, 17.248], [3.08, 1.749, 17.248], [6.156, 1.749, 17.248], [4.618, 4.412, 17.248], [4.604, 0.853, 19.891], [3.066, 3.517, 19.891]]}, "structure_relaxed_in_r2scan": {"lattice_angstrom": [[6.152, 0.0, 0.0], [3.076, 5.327, 0.0], [-1.606, 0.824, 35.118]], "species": ["Mg", "Mg", "Mg", "Mg", "Mg", "Mg", "Si", "Si", "Si", "Si", "C", "C", "C", "C", "Si", "Si", "Si", "Si", "C", "C", "C", "C", "Si", "Si", "Si", "Si", "C", "C", "C", "C", "Si", "Si", "Si", "Si", "C", "C", "C", "C", "Si", "Si", "Si", "Si", "C", "C", "C", "C", "Si", "Si", "Si", "Si", "C", "C", "C", "C", "Si", "Si", "Si", "Si", "C", "C", "C", "C", "Si", "Si", "Si", "Si", "C", "C", "C", "C", "Si", "Si", "Si", "Si", "C", "C", "C", "C", "Mg", "Mg", "Mg", "Mg", "Mg", "Mg", "Mg", "Mg", "Mg", "Mg", "Mg", "Mg", "Mg", "Mg"], "cartesian_positions_angstrom": [[7.745, 2.701, -15.298], [6.207, 5.365, -15.298], [3.115, 3.576, -12.715], [4.653, 0.913, -12.715], [1.577, 0.913, -12.716], [6.191, 3.576, -12.716], [9.225, 5.326, -10.402], [4.611, 2.662, -10.402], [3.073, -0.002, -10.402], [1.535, 2.662, -10.402], [1.535, 0.886, -9.761], [6.149, 3.55, -9.761], [4.611, 0.886, -9.761], [3.073, 3.55, -9.761], [1.535, 0.886, -7.868], [6.149, 3.55, -7.868], [4.611, 0.886, -7.868], [3.073, 3.55, -7.868], [7.687, 4.438, -7.249], [3.073, 1.774, -7.249], [4.611, 4.438, -7.249], [6.149, 1.774, -7.25], [3.074, 1.775, -5.351], [4.612, 4.438, -5.351], [6.15, 1.775, -5.351], [7.688, 4.438, -5.351], [4.612, 0.887, -4.723], [6.15, 3.551, -4.722], [1.536, 0.887, -4.722], [3.074, 3.551, -4.722], [4.614, 0.888, -2.832], [6.152, 3.552, -2.832], [1.538, 0.888, -2.832], [3.076, 3.552, -2.832], [0.0, 0.0, -2.209], [7.69, 2.664, -2.209], [6.152, 5.327, -2.209], [4.614, 2.664, -2.209], [0.0, 0.0, -0.315], [7.69, 2.664, -0.315], [6.152, 5.327, -0.315], [4.614, 2.664, -0.315], [4.614, 0.888, 0.315], [6.152, 3.552, 0.315], [1.538, 0.888, 0.315], [3.076, 3.552, 0.315], [4.614, 0.888, 2.203], [6.152, 3.552, 2.203], [1.538, 0.888, 2.203], [3.076, 3.552, 2.203], [3.076, 1.776, 2.826], [4.614, 4.44, 2.826], [6.152, 1.776, 2.826], [7.69, 4.44, 2.826], [3.076, 1.776, 4.722], [4.614, 4.439, 4.722], [6.152, 1.775, 4.721], [7.69, 4.439, 4.722], [4.614, 0.888, 5.354], [6.152, 3.551, 5.354], [1.538, 0.888, 5.354], [3.076, 3.551, 5.354], [1.538, 0.887, 7.243], [6.152, 3.551, 7.242], [4.614, 0.887, 7.243], [3.076, 3.551, 7.243], [1.538, 2.663, 7.867], [3.076, -0.001, 7.867], [4.614, 2.663, 7.867], [0.0, -0.001, 7.867], [6.153, 5.326, 9.759], [7.691, 2.663, 9.759], [4.615, 2.663, 9.759], [0.001, -0.001, 9.759], [4.615, 0.887, 10.429], [3.077, 3.55, 10.429], [1.539, 0.887, 10.429], [6.153, 3.55, 10.429], [7.694, 4.438, 12.054], [3.081, 1.775, 12.054], [6.156, 1.775, 12.054], [4.618, 4.438, 12.054], [1.54, 2.655, 14.611], [3.078, -0.009, 14.611], [0.002, -0.009, 14.611], [4.616, 2.655, 14.611], [7.693, 4.426, 17.218], [3.079, 1.762, 17.218], [6.155, 1.762, 17.218], [4.617, 4.426, 17.218], [4.602, 0.861, 19.821], [3.064, 3.525, 19.821]]}}, {"contact_face": "(0001)", "contact_strains_percent": [-3.3, -3.3], "area_angstrom2": 24.6, "formula": "C27Mg18Si27", "electron_barrier_eV": 1.02, "hole_barrier_eV": 2.12, "interface_energy_J_per_m2": 1.03, "rough_electron_barrier_at_the_opposite_face_eV": 1.0, "k_mesh": [6, 6, 1], "largest_force_eV_per_angstrom": 0.093, "relaxation_settled": true, "thickest_mixed_layer_angstrom": 0.0, "contact_atoms": 18, "contact_atoms_over_3.6_angstrom_from_the_semiconductors": 12, "structure_from_the_learned_potential": {"lattice_angstrom": [[4.614, 2.664, 0.0], [-4.614, 2.664, 0.0], [1.532, -0.925, 37.784]], "species": ["Mg", "Mg", "Mg", "Mg", "Mg", "Mg", "Si", "Si", "Si", "C", "C", "C", "Si", "Si", "Si", "C", "C", "C", "Si", "Si", "Si", "C", "C", "C", "Si", "Si", "Si", "C", "C", "C", "Si", "Si", "Si", "C", "C", "C", "Si", "Si", "Si", "C", "C", "C", "Si", "Si", "Si", "C", "C", "C", "Si", "Si", "Si", "C", "C", "C", "Si", "Si", "Si", "C", "C", "C", "Mg", "Mg", "Mg", "Mg", "Mg", "Mg", "Mg", "Mg", "Mg", "Mg", "Mg", "Mg"], "cartesian_positions_angstrom": [[1.539, 2.672, -15.281], [0.001, 5.335, -15.281], [-1.537, 2.672, -15.281], [-3.072, 3.556, -12.642], [0.004, 3.556, -12.642], [3.08, 3.556, -12.642], [1.54, 2.667, -10.416], [-4.611, 2.667, -10.416], [-1.535, 2.667, -10.416], [-1.535, 0.892, -9.769], [-3.073, 3.555, -9.769], [0.002, 3.555, -9.769], [3.076, 3.555, -7.865], [-3.075, 3.555, -7.865], [0.0, 3.555, -7.865], [-1.538, 4.443, -7.259], [0.0, 1.779, -7.259], [1.538, 4.442, -7.259], [0.0, 1.778, -5.352], [1.538, 4.442, -5.352], [-1.538, 4.442, -5.352], [1.538, 0.89, -4.726], [-1.538, 0.89, -4.726], [0.001, 3.554, -4.726], [1.538, 0.888, -2.832], [-1.538, 0.888, -2.832], [0.0, 3.552, -2.832], [-1.538, 2.664, -2.209], [0.0, 0.0, -2.209], [1.538, 2.664, -2.209], [-1.538, 2.664, -0.315], [0.0, 0.0, -0.315], [1.538, 2.664, -0.315], [1.538, 0.888, 0.315], [-1.538, 0.888, 0.315], [0.0, 3.552, 0.315], [1.538, 0.888, 2.203], [-1.538, 0.888, 2.203], [0.0, 3.552, 2.203], [0.0, 1.776, 2.826], [1.538, 4.44, 2.826], [-1.538, 4.44, 2.826], [-0.001, 1.775, 4.718], [1.538, 4.439, 4.718], [-1.538, 4.438, 4.718], [1.537, 0.887, 5.356], [-1.539, 0.886, 5.356], [-0.0, 3.551, 5.356], [-0.0, 3.549, 7.234], [-1.538, 0.886, 7.233], [1.538, 0.886, 7.233], [-0.0, -0.002, 7.87], [-1.538, 2.661, 7.87], [1.538, 2.661, 7.871], [-4.612, 2.661, 9.749], [-1.537, 2.66, 9.749], [1.538, 2.662, 9.749], [-3.074, 3.55, 10.438], [-1.537, 0.884, 10.438], [0.0, 3.549, 10.438], [-3.074, 1.775, 12.036], [3.077, 1.775, 12.036], [0.001, 1.775, 12.036], [0.007, 5.306, 14.614], [1.545, 2.642, 14.614], [-1.531, 2.642, 14.614], [0.004, 1.751, 17.234], [1.541, 4.415, 17.234], [-1.534, 4.415, 17.234], [-1.537, 2.638, 19.863], [0.001, 5.302, 19.863], [1.539, 2.638, 19.863]]}, "structure_relaxed_in_r2scan": {"lattice_angstrom": [[4.614, 2.664, 0.0], [-4.614, 2.664, 0.0], [1.534, -0.919, 37.771]], "species": ["Mg", "Mg", "Mg", "Mg", "Mg", "Mg", "Si", "Si", "Si", "C", "C", "C", "Si", "Si", "Si", "C", "C", "C", "Si", "Si", "Si", "C", "C", "C", "Si", "Si", "Si", "C", "C", "C", "Si", "Si", "Si", "C", "C", "C", "Si", "Si", "Si", "C", "C", "C", "Si", "Si", "Si", "C", "C", "C", "Si", "Si", "Si", "C", "C", "C", "Si", "Si", "Si", "C", "C", "C", "Mg", "Mg", "Mg", "Mg", "Mg", "Mg", "Mg", "Mg", "Mg", "Mg", "Mg", "Mg"], "cartesian_positions_angstrom": [[1.543, 2.69, -15.344], [0.005, 5.353, -15.344], [-1.533, 2.69, -15.344], [-3.073, 3.55, -12.728], [0.003, 3.55, -12.728], [3.079, 3.55, -12.728], [1.539, 2.668, -10.404], [-4.613, 2.668, -10.404], [-1.537, 2.668, -10.404], [-1.537, 0.891, -9.76], [-3.075, 3.554, -9.76], [0.001, 3.554, -9.76], [3.076, 3.551, -7.868], [-3.075, 3.551, -7.868], [0.0, 3.551, -7.868], [-1.537, 4.439, -7.248], [0.0, 1.775, -7.248], [1.538, 4.439, -7.248], [0.0, 1.776, -5.351], [1.538, 4.44, -5.35], [-1.538, 4.439, -5.35], [1.538, 0.888, -4.722], [-1.538, 0.888, -4.722], [0.0, 3.551, -4.722], [1.538, 0.888, -2.832], [-1.538, 0.888, -2.832], [0.0, 3.552, -2.832], [-1.538, 2.664, -2.209], [0.0, 0.0, -2.209], [1.538, 2.664, -2.209], [-1.538, 2.664, -0.315], [0.0, 0.0, -0.315], [1.538, 2.664, -0.315], [1.538, 0.888, 0.315], [-1.538, 0.888, 0.315], [0.0, 3.552, 0.315], [1.538, 0.888, 2.203], [-1.538, 0.888, 2.203], [0.0, 3.552, 2.203], [0.0, 1.776, 2.826], [1.538, 4.44, 2.826], [-1.538, 4.44, 2.826], [0.0, 1.775, 4.72], [1.538, 4.439, 4.721], [-1.538, 4.439, 4.72], [1.538, 0.887, 5.353], [-1.538, 0.887, 5.354], [0.0, 3.55, 5.354], [0.0, 3.549, 7.241], [-1.537, 0.886, 7.241], [1.538, 0.886, 7.241], [0.0, -0.002, 7.867], [-1.538, 2.661, 7.867], [1.538, 2.661, 7.867], [-4.613, 2.66, 9.758], [-1.537, 2.66, 9.758], [1.538, 2.66, 9.758], [-3.075, 3.548, 10.429], [-1.537, 0.884, 10.429], [0.0, 3.548, 10.429], [-3.074, 1.774, 12.056], [3.077, 1.774, 12.056], [0.001, 1.774, 12.056], [0.002, 5.314, 14.627], [1.54, 2.651, 14.627], [-1.536, 2.651, 14.627], [0.002, 1.768, 17.219], [1.54, 4.432, 17.219], [-1.536, 4.432, 17.219], [-1.536, 2.642, 19.832], [0.002, 5.306, 19.832], [1.54, 2.642, 19.832]]}}, {"contact_face": "(0001)", "contact_strains_percent": [-3.3, -3.3], "area_angstrom2": 57.4, "formula": "C63Mg41Si63", "electron_barrier_eV": 1.26, "hole_barrier_eV": 1.88, "interface_energy_J_per_m2": 1.18, "rough_electron_barrier_at_the_opposite_face_eV": 1.02, "k_mesh": [4, 4, 1], "largest_force_eV_per_angstrom": 0.074, "relaxation_settled": true, "thickest_mixed_layer_angstrom": 0.0, "contact_atoms": 41, "contact_atoms_over_3.6_angstrom_from_the_semiconductors": 28, "structure_from_the_learned_potential": {"lattice_angstrom": [[6.152, 5.327, 0.0], [-7.689, 2.664, 0.0], [3.777, 2.017, 37.956]], "species": ["Mg", "Mg", "Mg", "Mg", "Mg", "Mg", "Mg", "Mg", "Mg", "Mg", "Mg", "Mg", "Mg", "Mg", "Si", "Si", "Si", "Si", "Si", "Si", "Si", "C", "C", "C", "C", "C", "C", "C", "Si", "Si", "Si", "Si", "Si", "Si", "Si", "C", "C", "C", "C", "C", "C", "C", "Si", "Si", "Si", "Si", "Si", "Si", "Si", "C", "C", "C", "C", "C", "C", "C", "Si", "Si", "Si", "Si", "Si", "Si", "Si", "C", "C", "C", "C", "C", "C", "C", "Si", "Si", "Si", "Si", "Si", "Si", "Si", "C", "C", "C", "C", "C", "C", "C", "Si", "Si", "Si", "Si", "Si", "Si", "Si", "C", "C", "C", "C", "C", "C", "C", "Si", "Si", "Si", "Si", "Si", "Si", "Si", "C", "C", "C", "C", "C", "C", "C", "Si", "Si", "Si", "Si", "Si", "Si", "Si", "C", "C", "C", "C", "C", "C", "C", "Si", "Si", "Si", "Si", "Si", "Si", "Si", "C", "C", "C", "C", "C", "C", "C", "Mg", "Mg", "Mg", "Mg", "Mg", "Mg", "Mg", "Mg", "Mg", "Mg", "Mg", "Mg", "Mg", "Mg", "Mg", "Mg", "Mg", "Mg", "Mg", "Mg", "Mg", "Mg", "Mg", "Mg", "Mg", "Mg", "Mg"], "cartesian_positions_angstrom": [[-2.899, 4.123, -15.517], [-5.725, 2.865, -15.474], [2.289, 3.263, -15.45], [2.834, 6.357, -15.404], [-2.517, 7.125, -15.386], [-0.495, 2.136, -15.386], [-0.058, 5.216, -15.36], [-1.542, 0.881, -12.687], [0.024, 3.554, -12.686], [1.502, 6.233, -12.681], [-1.528, 6.195, -12.67], [-6.185, 3.61, -12.644], [3.146, 3.578, -12.635], [-3.089, 3.502, -12.625], [-7.688, 2.668, -10.42], [3.078, 5.334, -10.419], [-1.534, 2.666, -10.42], [0.003, 5.33, -10.417], [1.542, 2.671, -10.416], [-4.616, 2.667, -10.415], [-3.071, 5.328, -10.414], [0.002, 3.556, -9.77], [1.539, 6.219, -9.77], [-1.534, 6.218, -9.771], [-6.151, 3.557, -9.768], [-1.535, 0.892, -9.77], [-3.074, 3.553, -9.768], [3.08, 3.557, -9.769], [-1.536, 0.89, -7.866], [-6.15, 3.553, -7.865], [0.001, 3.553, -7.866], [1.54, 6.216, -7.865], [-3.074, 3.554, -7.865], [-1.536, 6.218, -7.866], [3.078, 3.554, -7.866], [-4.613, 4.441, -7.258], [0.002, 7.104, -7.258], [4.615, 4.442, -7.258], [1.539, 4.44, -7.258], [0.001, 1.777, -7.258], [-3.075, 1.778, -7.258], [-1.536, 4.442, -7.259], [0.0, 1.778, -5.352], [1.538, 4.441, -5.352], [-4.614, 4.442, -5.352], [4.614, 4.442, -5.352], [-3.075, 1.778, -5.352], [-1.538, 4.442, -5.352], [0.0, 7.105, -5.352], [-6.152, 3.553, -4.726], [3.076, 3.553, -4.726], [-3.076, 3.553, -4.726], [-1.538, 6.217, -4.725], [-1.537, 0.89, -4.725], [-0.0, 3.554, -4.725], [1.538, 6.217, -4.725], [-6.152, 3.552, -2.832], [3.076, 3.552, -2.832], [-3.076, 3.552, -2.832], [-1.538, 6.215, -2.832], [-1.538, 0.888, -2.832], [0.0, 3.552, -2.832], [1.538, 6.215, -2.832], [-4.614, 2.664, -2.209], [-3.076, 5.327, -2.209], [-1.538, 2.664, -2.209], [0.0, 5.327, -2.209], [0.0, 0.0, -2.209], [1.538, 2.664, -2.209], [3.076, 5.327, -2.209], [-4.614, 2.664, -0.315], [-3.076, 5.327, -0.315], [-1.538, 2.664, -0.315], [0.0, 5.327, -0.315], [0.0, 0.0, -0.315], [1.538, 2.664, -0.315], [3.076, 5.327, -0.315], [-6.152, 3.552, 0.315], [3.076, 3.552, 0.315], [-3.076, 3.552, 0.315], [-1.538, 6.215, 0.315], [-1.538, 0.888, 0.315], [0.0, 3.552, 0.315], [1.538, 6.215, 0.315], [-6.152, 3.552, 2.203], [3.076, 3.552, 2.203], [-3.076, 3.552, 2.203], [-1.538, 6.215, 2.203], [-1.538, 0.888, 2.203], [0.0, 3.552, 2.203], [1.538, 6.215, 2.203], [0.0, 1.776, 2.826], [1.538, 4.44, 2.826], [-4.614, 4.44, 2.826], [4.614, 4.44, 2.826], [-3.076, 1.776, 2.826], [-1.538, 4.44, 2.826], [0.0, 7.103, 2.826], [-0.002, 1.776, 4.721], [1.538, 4.439, 4.722], [-4.615, 4.44, 4.719], [4.614, 4.436, 4.721], [-3.076, 1.774, 4.719], [-1.536, 4.44, 4.719], [0.002, 7.105, 4.721], [-6.155, 3.554, 5.356], [3.075, 3.55, 5.357], [-3.076, 3.551, 5.346], [-1.534, 6.216, 5.356], [-1.539, 0.883, 5.355], [-0.0, 3.551, 5.357], [1.538, 6.215, 5.357], [-3.076, 3.549, 7.222], [-1.528, 6.212, 7.239], [-6.156, 3.559, 7.239], [-1.545, 0.877, 7.238], [-0.001, 3.55, 7.243], [3.075, 3.549, 7.244], [1.538, 6.213, 7.244], [-4.617, 2.674, 7.853], [-1.548, 2.652, 7.853], [-3.064, 5.32, 7.853], [-7.69, 2.661, 7.878], [3.073, 5.322, 7.881], [0.004, 5.324, 7.881], [1.536, 2.665, 7.881], [-4.614, 2.674, 9.729], [-1.549, 2.654, 9.728], [-3.064, 5.319, 9.729], [-7.688, 2.66, 9.765], [1.534, 2.701, 9.784], [3.044, 5.301, 9.785], [0.038, 5.308, 9.784], [-0.036, 3.532, 10.411], [3.11, 3.525, 10.412], [1.543, 6.252, 10.412], [-3.075, 3.549, 10.435], [-1.545, 0.875, 10.449], [-1.525, 6.211, 10.449], [-6.156, 3.56, 10.45], [-1.474, 4.453, 11.968], [-4.664, 4.487, 11.97], [-3.094, 1.71, 11.97], [-0.022, 1.854, 11.979], [0.08, 7.081, 11.978], [4.555, 4.377, 11.981], [1.522, 4.434, 14.169], [-0.942, 6.297, 14.649], [1.141, 1.372, 14.659], [4.361, 5.635, 14.659], [-4.236, 2.167, 14.66], [-1.321, 3.246, 14.664], [-3.717, 5.23, 14.666], [0.867, 6.061, 17.209], [3.265, 4.185, 17.227], [-2.432, 1.896, 17.28], [-1.995, 4.936, 17.274], [6.135, 5.322, 17.267], [0.441, 3.049, 17.224], [-4.849, 3.798, 17.282], [-4.184, 2.162, 19.884], [4.361, 5.569, 19.899], [-1.322, 3.276, 19.888], [-0.896, 6.334, 19.858], [1.078, 1.38, 19.898], [1.52, 4.428, 19.864], [-3.753, 5.196, 19.897]]}, "structure_relaxed_in_r2scan": {"lattice_angstrom": [[6.152, 5.327, 0.0], [-7.689, 2.664, 0.0], [3.749, 2.099, 37.872]], "species": ["Mg", "Mg", "Mg", "Mg", "Mg", "Mg", "Mg", "Mg", "Mg", "Mg", "Mg", "Mg", "Mg", "Mg", "Si", "Si", "Si", "Si", "Si", "Si", "Si", "C", "C", "C", "C", "C", "C", "C", "Si", "Si", "Si", "Si", "Si", "Si", "Si", "C", "C", "C", "C", "C", "C", "C", "Si", "Si", "Si", "Si", "Si", "Si", "Si", "C", "C", "C", "C", "C", "C", "C", "Si", "Si", "Si", "Si", "Si", "Si", "Si", "C", "C", "C", "C", "C", "C", "C", "Si", "Si", "Si", "Si", "Si", "Si", "Si", "C", "C", "C", "C", "C", "C", "C", "Si", "Si", "Si", "Si", "Si", "Si", "Si", "C", "C", "C", "C", "C", "C", "C", "Si", "Si", "Si", "Si", "Si", "Si", "Si", "C", "C", "C", "C", "C", "C", "C", "Si", "Si", "Si", "Si", "Si", "Si", "Si", "C", "C", "C", "C", "C", "C", "C", "Si", "Si", "Si", "Si", "Si", "Si", "Si", "C", "C", "C", "C", "C", "C", "C", "Mg", "Mg", "Mg", "Mg", "Mg", "Mg", "Mg", "Mg", "Mg", "Mg", "Mg", "Mg", "Mg", "Mg", "Mg", "Mg", "Mg", "Mg", "Mg", "Mg", "Mg", "Mg", "Mg", "Mg", "Mg", "Mg", "Mg"], "cartesian_positions_angstrom": [[-2.891, 4.08, -15.474], [-5.73, 2.817, -15.423], [2.29, 3.249, -15.43], [2.84, 6.344, -15.372], [-2.515, 7.088, -15.374], [-0.469, 2.104, -15.357], [-0.051, 5.182, -15.355], [-1.549, 0.869, -12.736], [0.025, 3.537, -12.728], [1.479, 6.239, -12.72], [-1.52, 6.197, -12.718], [-6.215, 3.627, -12.678], [3.176, 3.581, -12.681], [-3.111, 3.455, -12.655], [-7.686, 2.67, -10.416], [3.082, 5.325, -10.416], [-1.546, 2.672, -10.409], [0.001, 5.328, -10.402], [1.536, 2.668, -10.402], [-4.612, 2.67, -10.4], [-3.078, 5.326, -10.402], [-0.005, 3.554, -9.762], [1.541, 6.217, -9.77], [-1.539, 6.22, -9.769], [-6.151, 3.556, -9.759], [-1.537, 0.892, -9.77], [-3.079, 3.557, -9.749], [3.073, 3.553, -9.76], [-1.538, 0.891, -7.874], [-6.153, 3.555, -7.868], [-0.003, 3.554, -7.869], [1.538, 6.218, -7.873], [-3.078, 3.555, -7.862], [-1.539, 6.219, -7.872], [3.074, 3.553, -7.868], [-4.616, 4.443, -7.246], [0.0, 7.105, -7.253], [4.613, 4.443, -7.253], [1.536, 4.442, -7.251], [-0.002, 1.779, -7.25], [-3.076, 1.777, -7.251], [-1.539, 4.444, -7.248], [-0.001, 1.777, -5.352], [1.538, 4.441, -5.352], [-4.614, 4.442, -5.35], [4.614, 4.442, -5.353], [-3.076, 1.777, -5.352], [-1.538, 4.442, -5.351], [0.0, 7.104, -5.353], [-6.152, 3.552, -4.723], [3.076, 3.554, -4.723], [-3.076, 3.553, -4.722], [-1.538, 6.217, -4.723], [-1.538, 0.889, -4.723], [0.0, 3.553, -4.723], [1.538, 6.216, -4.723], [-6.152, 3.552, -2.832], [3.076, 3.552, -2.832], [-3.076, 3.552, -2.832], [-1.538, 6.215, -2.832], [-1.538, 0.888, -2.832], [0.0, 3.552, -2.832], [1.538, 6.215, -2.832], [-4.614, 2.664, -2.209], [-3.076, 5.327, -2.209], [-1.538, 2.664, -2.209], [0.0, 5.327, -2.209], [0.0, 0.0, -2.209], [1.538, 2.664, -2.209], [3.076, 5.327, -2.209], [-4.614, 2.664, -0.315], [-3.076, 5.327, -0.315], [-1.538, 2.664, -0.315], [0.0, 5.327, -0.315], [0.0, 0.0, -0.315], [1.538, 2.664, -0.315], [3.076, 5.327, -0.315], [-6.152, 3.552, 0.315], [3.076, 3.552, 0.315], [-3.076, 3.552, 0.315], [-1.538, 6.215, 0.315], [-1.538, 0.888, 0.315], [0.0, 3.552, 0.315], [1.538, 6.215, 0.315], [-6.152, 3.552, 2.203], [3.076, 3.552, 2.203], [-3.076, 3.552, 2.203], [-1.538, 6.215, 2.203], [-1.538, 0.888, 2.203], [0.0, 3.552, 2.203], [1.538, 6.215, 2.203], [0.0, 1.776, 2.826], [1.538, 4.44, 2.826], [-4.614, 4.44, 2.826], [4.614, 4.44, 2.826], [-3.076, 1.776, 2.826], [-1.538, 4.44, 2.826], [0.0, 7.103, 2.826], [-0.002, 1.776, 4.722], [1.538, 4.439, 4.723], [-4.616, 4.44, 4.72], [4.614, 4.437, 4.722], [-3.076, 1.773, 4.721], [-1.536, 4.44, 4.721], [0.001, 7.104, 4.722], [-6.155, 3.553, 5.354], [3.075, 3.55, 5.356], [-3.076, 3.551, 5.343], [-1.534, 6.216, 5.354], [-1.538, 0.883, 5.354], [0.0, 3.551, 5.356], [1.538, 6.215, 5.356], [-3.076, 3.551, 7.224], [-1.528, 6.213, 7.244], [-6.155, 3.559, 7.244], [-1.544, 0.878, 7.244], [0.0, 3.551, 7.248], [3.076, 3.55, 7.248], [1.539, 6.213, 7.248], [-4.616, 2.674, 7.848], [-1.548, 2.654, 7.847], [-3.063, 5.322, 7.848], [-7.689, 2.662, 7.876], [3.074, 5.323, 7.879], [0.004, 5.325, 7.879], [1.537, 2.665, 7.879], [-4.612, 2.67, 9.73], [-1.549, 2.657, 9.729], [-3.066, 5.319, 9.729], [-7.69, 2.66, 9.77], [1.534, 2.697, 9.786], [3.047, 5.302, 9.786], [0.034, 5.308, 9.786], [-0.036, 3.531, 10.406], [3.109, 3.526, 10.407], [1.543, 6.251, 10.408], [-3.077, 3.55, 10.417], [-1.545, 0.88, 10.44], [-1.527, 6.21, 10.442], [-6.153, 3.557, 10.443], [-1.485, 4.449, 11.983], [-4.651, 4.461, 11.973], [-3.083, 1.698, 11.986], [-0.025, 1.856, 11.987], [0.086, 7.066, 11.989], [4.541, 4.363, 11.998], [1.534, 4.42, 14.141], [-0.926, 6.265, 14.674], [1.15, 1.35, 14.674], [4.374, 5.614, 14.672], [-4.215, 2.137, 14.688], [-1.312, 3.23, 14.666], [-3.712, 5.215, 14.674], [0.858, 6.087, 17.249], [3.256, 4.201, 17.235], [-2.43, 1.913, 17.301], [-2.006, 4.957, 17.302], [6.128, 5.344, 17.27], [0.44, 3.082, 17.237], [-4.853, 3.815, 17.294], [-4.191, 2.178, 19.868], [4.363, 5.572, 19.861], [-1.322, 3.293, 19.873], [-0.908, 6.348, 19.841], [1.069, 1.401, 19.868], [1.52, 4.456, 19.853], [-3.758, 5.201, 19.878]]}}], "run_times": ["structure search with the learned potential PET-MAD, 3 runs (72 to 167 atoms): 296 to 862 s each on 16 vCPUs (AMD EPYC, Intel Xeon).", "r²SCAN relaxation in our DFT code, 3 runs (72 to 167 atoms): 84 to 132 s each on 16 vCPUs (AMD EPYC).", "r²SCAN single point in our DFT code (92 atoms): 197 s on 16 vCPUs (Intel Xeon).", "r²SCAN single point in our DFT code, 2 runs (72 to 167 atoms): 44 to 117 s each on 16 vCPUs (Intel Xeon)."]}